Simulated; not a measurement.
{"formula": "MnCr2TiO6", "space_group": "R3", "property": "band gap and magnetic moments under pressure", "method": {"name": "r²SCAN+U (U = 1.7 eV on Mn, 1 eV on Cr and 1.4 eV on Ti), from cells of slightly less and more volume with the shape and atoms relaxed, at 0 K", "program": "dft", "known_error": "In our tests of r²SCAN on nine mostly stiff crystals without moments, the gap's dE/d ln V was on average 1.0 eV from the measured one and its dE/dP 7 meV per GPa, though a soft crystal's error per GPa can be many times that, and those tests say nothing of a magnet's slopes."}, "notes": ["The remaining notes are on the crystal's structure and ground state.", "In our tests on oxides, the gap in r²SCAN with a U missed measured ones by 0.5 eV on average, and was about as often too wide as too narrow.", "r²SCAN+U can choose the wrong magnetic order, or give one to a crystal that really has none."], "caution": "Some of these results are doubtful; see the notes after them.", "structure": {"cell": {"a": 5.076, "c": 13.759}, "sites": [["Mn", "3a", 0, 0, 0], ["Cr", "3a", 0, 0, 0.2106], ["Cr", "3a", 0, 0, 0.7111], ["Ti", "3a", 0, 0, 0.5091], ["O", "9b", -0.0028, 0.3162, 0.1197], ["O", "9b", 0.0574, 0.6954, 0.2798]], "relaxed_in": "r²SCAN+U (U = 1.7 eV on Mn, 1 eV on Cr and 1.4 eV on Ti)", "starting_structure": "a calculated one from the Alexandria database"}, "values": {"gap_slope_with_pressure_meV_per_GPa": null, "gap_slope_with_log_volume_eV": null, "least_direct_gap_slope_with_log_volume_eV": 3.37, "log_moment_slope_with_log_volume": 0.22, "hydrostatic_bulk_modulus_GPa": 208}, "ground_state": {"method": "r²SCAN+U", "program": "dft", "energy_above_hull_meV_per_atom": 48, "band_gap_eV": 2.15, "magnetic_order": "ferrimagnetic"}, "notes_on_the_results": {"notes": ["With 2% less and more volume (steps of 0.02 in ln V), and the shape and atoms relaxed, in the same magnetic order, the pressure changes by +4.33 and −3.97 GPa, which is a bulk modulus of 208 GPa. Each 1% of volume changes a by 0.30% and c by 0.41%.", "The r²SCAN+U gap changes by −40 meV when squeezed and by +9 meV when stretched. Those make no single slope, as the bottom of the conduction bands moves to another k-point when squeezed. The squeezed side alone gives a dE/d ln V of 1.98 eV and the stretched side 0.47, and neither counts as a result.", "The least direct gap changes by −68 meV when squeezed and by +67 meV when stretched, so its dE/d ln V is 3.37 eV and its dE/dP is −16.3 meV per GPa.", "The integral of the spin density's size, which is 1.08 μB per atom, changes by −0.45% when squeezed and by +0.44% when stretched, so d ln m/d ln V is 0.22. The net moment doesn't change."]}, "run_times": {"this_property": ["r²SCAN+U relaxation in a fixed cell, 5 runs (10 atoms, 432 k-points, spin-polarised): from 11 s (1 step) to 27 s (4 steps) on 16 vCPUs, summing to 86 s.", "r²SCAN+U single point with band energies, 3 runs (10 atoms, 432 k-points, bands at 45 k-points, spin-polarised): 13 to 47 s each on 16 vCPUs (Intel Xeon), summing to 80 s.", "Together these used 44 vCPU-minutes."]}}